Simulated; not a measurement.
{"formula": "Zr2Ti5Co2Pd", "space_group": "P4/mbm", "property": "orbital make-up of the electronic states", "method": {"name": "r²SCAN, with Löwdin's projections of the states", "program": "our DFT code", "known_error": "In our tests on 61 crystals, our DFT code and VASP agreed within 0.05 eV on a centre and 1 point on a share nine times in ten, but another choice of orbitals often changes a share by 10 to 60% of itself, and typically moves a centre by 0.1 eV, or by 0.3 for an early metal's d and 0.7 for a metal's p."}, "notes": ["Our DFT code projects the states on free atoms' orbitals, made orthogonal by Löwdin's method, and our own script averages over energy, so counts and shares are approximate.", "A shell's centre is the mean energy of the middle 80% of its filled states, over all its element's atoms, and its marks are the means around their 10% and 90% points. Its count includes its share of the bonds, so a formally empty shell has one too.", "Energies are from the Fermi level, and states are counted down to −12 eV, or −17 for Zr 4d and Ti 3d. A shell may have gaps between its marks, so its centre is a mean and needn't be a level. Weight in a distant band can pull a mark far out, and the centre too.", "Densities of states are of both spins, and are converged to about 5%, except beside narrow peaks and in dips. Those at the Fermi level are averaged over about 0.1 eV, so beside a steep edge they take in its tail.", "The rest of the states lies in shells that aren't named, such as most elements' outer s, or in no orbital, as between the atoms. Most metals' empty p shells aren't projected on, so their neighbours' counts and shares take in part of that weight.", "The remaining notes are on the crystal's structure and ground state.", "r²SCAN puts the magnetic metals Cr, Fe and Co too low in energy beside many of their compounds, so one that has been made can seem unstable, most of all where that element is among its competing phases."], "values": {"filled_shells": {"Zr 4d": {"electrons_per_atom": 3.2, "centre_eV": -1.54, "lower_mark_eV": -3.4, "upper_mark_eV": -0.3}, "Ti 3d": {"electrons_per_atom": 2.9, "centre_eV": -1.7, "lower_mark_eV": -3.7, "upper_mark_eV": -0.3}, "Co 3d": {"electrons_per_atom": 7.9, "centre_eV": -2.35, "lower_mark_eV": -3.2, "upper_mark_eV": -1.2}, "Pd 4d": {"electrons_per_atom": 9.2, "centre_eV": -4.1, "lower_mark_eV": -4.8, "upper_mark_eV": -2.9}}, "states_at_the_fermi_level_per_eV_per_atom": 1.06, "mean_states_per_eV_per_atom_in_ranges_from_the_fermi_level": {"−1.5 to 0 eV": 0.98, "−0.3 to 0 eV": 1.01, "0 to 0.3 eV": 0.92, "0 to 1.5 eV": 1.26}, "shares_at_the_fermi_level_percent": {"Ti 3d": 49, "Zr 4d": 24, "Co 3d": 6, "Pd 4d": 3, "the rest": 18}, "states_at_the_fermi_level_per_eV_per_atom_of_its_element": {"Zr 4d": 1.26, "Ti 3d": 1.04, "Co 3d": 0.33, "Pd 4d": 0.33}}, "structure": {"cell": {"a": 10.371, "c": 3.094}, "sites": [["Zr", "4g", 0.1765, 0.6765, 0], ["Ti", "2c", 0, 0.5, 0.5], ["Ti", "8j", 0.0605, 0.2089, 0.5], ["Co", "4g", 0.3716, 0.8716, 0], ["Pd", "2a", 0, 0, 0]], "relaxed_in": "r²SCAN", "starting_structure": "a calculated one from the Alexandria database"}, "ground_state": {"method": "r²SCAN", "program": "our DFT code", "energy_above_hull_meV_per_atom": 52, "magnetic_order": "none"}, "notes_on_the_results": {"notes": ["Within 1.5 eV of the Fermi level the density of states, per eV and atom and averaged over about 0.1 eV, is highest (1.63) at +1.45 eV. Within 1.5 eV of the Fermi level it is lowest (0.73) at −1.30 eV."]}, "run_times": {"this_property": ["Our DFT code, r²SCAN single point with density of states (20 atoms, 176 k-points, 1,029-point k-mesh for the density of states): 94 s on 16 vCPUs (Intel Xeon)."]}}